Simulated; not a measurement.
{"formula": "CaLaPdGa", "space_group": "F-43m", "property": "plasma frequency and Fermi velocity", "method": {"name": "r²SCAN", "program": "The DFT code and BoltzTraP2 26.3.1", "known_error": "In our tests on 28 metals, its plasma frequencies missed the measured ones by 13% in the median and were mostly too high, most of all in the magnets Fe and FeSn, at 1.7 and 2.6 times the measured."}, "notes": ["BoltzTraP2 interpolated the bands from 84 irreducible k-points. The sums over the Fermi surface are at 300 K, without spin–orbit coupling. The plasma frequency is Drude's, unscreened. All electrons are taken to have one mean free path λ, which isn't calculated. Correlations that make electrons heavier are left out."], "values": {"plasma_frequency_eV": 4.22, "rms_fermi_velocity_1e5_m_per_s": 4.69, "resistivity_times_mean_free_path_1e-16_ohm_m2": 14.2}, "structure": {"cell": {"a": 7.316}, "sites": [["Ca", "4a", 0, 0, 0], ["La", "4b", 0.5, 0.5, 0.5], ["Pd", "4c", 0.25, 0.25, 0.25], ["Ga", "4d", 0.75, 0.75, 0.75]], "relaxed_in": "r²SCAN", "starting_structure": "a calculated one from the Alexandria database"}, "ground_state": {"method": "r²SCAN", "program": "dft", "energy_above_hull_meV_per_atom": 105, "magnetic_order": "none"}, "notes_on_the_results": {"notes": ["On their own k-mesh, these sums have 0.76 states per eV and atom at the Fermi level."]}, "run_times": {"this_property": ["r²SCAN single point with band energies, 3 runs (4 atoms, 432 k-points): from 9 s (bands at 35 k-points) to 37 s (bands at 320 k-points) on 4 vCPUs (Intel Xeon), summing to 58 s.", "BoltzTraP2, band interpolation and Boltzmann transport, 2 runs (4 atoms, 3 bands): 9 s (35 irreducible k-points) and 9 s (84 irreducible k-points) on 4 vCPUs (AMD EPYC).", "Together these used 5.1 vCPU-minutes."]}}